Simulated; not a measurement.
{"property": "binding of a point defect to a dislocation", "host": "ZnO", "host_structure": "wurtzite", "dislocation": "threading edge (a-type) dislocation", "burgers_vector": "1/3⟨11-20⟩, 3.24 Å long", "line": "[0001]", "glide_plane": "{1-100}", "form": "8 ring (rings as seen along the line)", "defect": "Te in place of O", "series": ["Substitutes for O, and its vacancy, at the threading edge (a-type) dislocation (8 ring) in ZnO, by defect", "Te in place of O at the dislocations of ZnO, by dislocation"], "definition": "The defect's energy in the perfect crystal less that at its best place found at the core, each over the same cell without it, so that a positive value means attraction. The defect is defined by the atoms added and removed, and may take any shape. The main value has the Fermi level at the middle of each method's own gap, and on each side the charge that HSE06 makes stable there, among those found. The cores' own bands keep their filling.", "cell": "A periodic cell of 680 atoms, 10.4 Å long along the line, has two straight dislocations of opposite sign. Each lies 18 Å from the nearest other, and the cell was strained to cancel its mean stress, except along the line. One dislocation takes the defect.", "method": "Plane-wave PAW DFT in our DFT code, at 0 K, with no vibrations or spin–orbit coupling. Every run has a cutoff of 330 eV (the middle of its fade, and below the program's default for many elements) and Gaussian smearing of 0.01 eV. r²SCAN relaxed the structures, at its own lattice. The values in HSE06 and a dielectric-dependent r²SCAN hybrid (23.0% exact exchange, which is 1/ε∞ in r²SCAN) are single points on those. Each supercell's energy follows our DFT code's search for lower electronic states, magnetic ones included. The reference is a perfect supercell of 672 atoms with the same length along the line. Forces are under 0.02 eV/Å, at the k-point (¼, ¼, ¼). Charged cells have Kumagai and Oba's correction, with r²SCAN's static permittivity (a mean of 9.1), and the two cells are aligned by the potential at the atoms farthest from the cores. A charge counts only where our own test finds its carriers bound to the defect, and not spread through the cell or along a core. A carrier that only a hybrid's own relaxation would trap is missed.", "search": "At the core the learned potential PET-MAD made 62 relaxations, from unlike sites and from random leaps. At each charge of the main search another learned potential relaxed 42 starts. DFT relaxed 15 structures: the lowest of those and some sites picked for their strain or bonding, and at other charges its own lowest. The perfect crystal was searched likewise, with 6 in DFT.", "known_errors": "This kind of calculation missed its small check against measurements. In Si, r²SCAN binds neutral O 44% and neutral B 90% more strongly than measured, and neutral Au 53% more weakly, though measurements average over sites. A weaker check of sites, mostly against images of nitride alloys, passed with 9 of 10: in eight cases in GaN, AlN and diamond (four from one experiment) r²SCAN puts the solute on the observed side of the core, as its size alone would, and in GaN it picks the dislocation that gathers more Al, but not the one that gathers more Mg. Binding energies in other hosts, and the charge levels, are unchecked. In 15 repeats, a cell with 1.8 times the atoms changed r²SCAN's binding by 0.025 eV (3%) on average, and by up to 0.08 eV (20%) for a charged dopant in GaAs. In 5, a longer line changed it by 0.016 eV (1%) on average. In 29 random cases, two searches from different seeds, one twice as wide and neither with exchanges of atoms, gave main values within 0.05 eV in 25. For a vacancy and an interstitial in SiC they differed by 0.6 and 0.7 eV (19 and 66%). In 6 cases the energy at some charge differed by over 0.1 eV, so the other charges and the levels are less sure. On 67 bindings in 14 semiconductors, r²SCAN in VASP differed by 0.024 eV (2%) on average, and at most by 0.18 eV (43%), for Cu in InP. That leaves out five in which VASP ended in another spin state, and those in which it gave no value. In 58 tests of r²SCAN, PBEsol and RPBE on small cells, these settings gave forces within 0.5% of those at 600 eV with the default cores.", "doubts": ["Some of these results are doubtful; see the notes after them."], "charge": {"at_the_core": 0, "in_the_perfect_crystal": 0}, "binding_energy_eV": {"r²SCAN": 2.32, "HSE06": 2.53, "dielectric-dependent r²SCAN hybrid": 2.78}, "agreement": "All find attraction. They span 0.46 eV, or 18% of their mean size.", "by_charge": {"+2": {"r²SCAN at the core": "1 O at 2.03 Å, 0.0 μB", "r²SCAN in the perfect crystal": "1 O + 1 Zn at 2.10–2.54 Å, 0.0 μB, and metastable, as freeing carriers to a band gains 0.27 eV"}, "+1": {"r²SCAN at the core": "1 O + 4 Zn at 2.44–2.72 Å, 1.0 μB", "r²SCAN in the perfect crystal": "4 Zn at 2.52–2.56 Å, 1.0 μB", "binding_eV": {"r²SCAN": 2.38}}, "0": {"r²SCAN at the core": "5 Zn at 2.57–2.72 Å, 0.0 μB", "r²SCAN in the perfect crystal": "4 Zn at 2.48–2.51 Å, 0.0 μB", "binding_eV": {"r²SCAN": 2.32, "HSE06": 2.53}}}, "charge_levels": {"about": "Transitions between the charges that count, in eV above the perfect crystal's valence edge, so with no shallow, hydrogen-like ones. HSE06 has only the charges that r²SCAN makes stable, or nearly so, in or near its gap, at the core or in the crystal. The core's are given only within the window in which the clean core stays neutral, as judged by the clean array's bands and by opening or forming a bond to trap two carriers, with like trials of one.", "r²SCAN": {"crystal's_gap": 1.26, "in_the_perfect_crystal": {"+1/0": 0.13}, "window": [0.18, 1.19], "at_the_core": {"+2/0": 0.43}, "binding_eV_with_the_Fermi_level_at_the_window's_ends": [2.82, 2.32]}, "HSE06": {"crystal's_gap": 2.54, "in_the_perfect_crystal": {"+2/0": 0.77}, "window": [0.21, 2.45], "at_the_core": {"+2/0": 1.27}, "binding_eV_with_the_Fermi_level_at_the_window's_ends": [3.53, 2.53]}}, "by_place": {"about": "r²SCAN's binding at each unlike place that it relaxed, with the charge 0 there and in the perfect crystal. It leaves out 3 where the defect didn't hold that charge or the other dislocation changed, which may be lower.", "columns": ["x from the core's middle (Å)", "y", "the clean site's volume (% over the crystal's)", "nearest atoms", "binding (eV)"], "rows": [[1.4, 1.8, 8.7, "5 Zn at 2.57–2.72 Å", 2.32], [3.0, 2.4, 1.6, "4 Zn + 1 O at 2.54–2.86 Å", 1.82], [-0.2, 2.4, 1.8, "5 Zn + 1 O at 2.52–3.11 Å", 1.78], [13.5, 3.1, 0.0, "4 Zn at 2.48–2.51 Å", 0.11, "between the dislocations"]]}, "structures_in_r²SCAN": {"about": "Of the main states. Atoms are given in Å from the guest, with z along the line, and at the core y normal to {1-100}. The crystal's nearest neighbours are 1.97 Å apart. A Löwdin charge depends on its basis, and suits only a comparison of the two places.", "clean_core": {"period_ang": 5.21, "in_5.21_ang_of_line": {"rings_of_3_4_5_or_7_atoms": {}, "atoms_without_their_four_usual_neighbours": {"O bonded to 3 Zn": 1, "Zn bonded to 3 O": 1}}, "shortest_and_longest_bonds_ang": {"Zn–O": [1.86, 2.1]}, "least_and_greatest_bond_angle_deg": [86, 135]}, "at_the_core": {"ang_from_the_core's_middle": 2.3, "side": "away from the extra half-plane (stretched)", "clean_site's_Voronoi_volume_percent_over_the_crystal's": 8.7, "clean_site's_neighbours": {"Zn": 4}, "electron's_potential_energy_at_the_clean_site_over_the_far_atoms'_eV": -0.08, "nearest_atoms": "5 Zn at 2.57–2.72 Å", "ang_off_its_site": 0.2, "host_atoms_that_moved_over_0.3_bonds": 4, "Lowdin_charge_e": -0.92, "moment_added_to_the_cell_muB": 0.0, "atoms": ["Te 0.00 0.00 0.00", "Zn -0.35 -0.46 -2.51", "Zn -2.26 0.95 0.87", "Zn 1.26 -2.13 0.86", "Zn 2.24 1.07 0.88", "Zn -1.46 -2.19 0.70", "O -1.86 2.76 0.12", "O -0.06 -3.35 -0.01", "Zn -0.47 -0.54 3.30", "O 1.82 2.86 0.12", "O -1.99 0.79 -2.65", "O 2.04 0.94 -2.60", "O 1.14 -1.89 -2.72"]}, "in_the_perfect_crystal": {"nearest_atoms": "4 Zn at 2.48–2.51 Å", "ang_off_its_site": 0.08, "host_atoms_that_moved_over_0.3_bonds": 1, "Lowdin_charge_e": -1.0, "moment_added_to_the_cell_muB": 0.0, "relaxation_volume_from_the_cell's_pressure_ang3": 20.5, "atoms": ["Te 0.00 0.00 0.00", "Zn 0.00 -2.32 0.87", "Zn -2.01 1.16 0.87", "Zn 2.01 1.16 0.87", "Zn 0.00 0.00 -2.51", "Zn 0.00 0.00 3.21", "O 1.70 0.98 -2.72", "O -1.70 0.98 -2.72", "O 0.00 -1.96 -2.72", "O -1.72 2.93 0.07", "O 3.40 0.02 0.08", "O -3.40 0.02 0.08", "O 1.72 2.93 0.07", "O 1.68 -2.95 0.08", "O -1.68 -2.96 0.08", "O 1.70 0.98 2.81", "O 0.00 -1.97 2.81", "O -1.70 0.98 2.81"]}}, "notes_on_the_results": {"doubts": ["Atoms over two bonds from the defect moved by up to 0.7 Å, so the core has shifted or been rebuilt, and the value holds for one defect in each 10 Å of line."]}, "run_times": ["r²SCAN relaxation of the host alone in the dipole's cell, with a search for lower electronic states, in our DFT code (680 atoms): 58 s on one H100.", "a search of a defect's sites and shapes, with the learned potential PET-MAD, 2 runs (672 to 680 atoms): 217 to 264 s each on 16 vCPUs (AMD EPYC, Intel Xeon).", "r²SCAN relaxation of the defect in the dipole's cell, with a search for lower electronic states, in our DFT code, 15 runs (680 atoms): 39 to 98 s each on one H100.", "relaxations with a learned potential, and not DFT, 8 runs (672 to 680 atoms): 6 to 22 s each on one shared H100.", "r²SCAN relaxation of the host after the guest has left, in the dipole's cell, with a search for lower electronic states, in our DFT code, 4 runs (680 atoms): 47 to 57 s each on one H100.", "HSE06 single point of the defect in the dipole's cell, with a search for lower electronic states, in our DFT code, 2 runs (680 atoms): 93 to 94 s each on one H100.", "HSE06 single point of the host alone in the dipole's cell, with a search for lower electronic states, in our DFT code (680 atoms): 89 s on one H100.", "r²SCAN relaxation of carriers that the clean core traps, in the dipole's cell, with a search for lower electronic states, in our DFT code, 9 runs (680 atoms): 41 to 124 s each on one H100.", "dielectric-dependent r²SCAN hybrid single point of the defect in the dipole's cell, with a search for lower electronic states, in our DFT code (680 atoms): 128 s on one H100.", "dielectric-dependent r²SCAN hybrid single point of the host alone in the dipole's cell, with a search for lower electronic states, in our DFT code (680 atoms): 114 s on one H100.", "r²SCAN relaxation of the host alone in the perfect supercell, with a search for lower electronic states, in our DFT code (672 atoms): 620 s on 32 vCPUs (AMD EPYC).", "r²SCAN relaxation of the defect in the perfect supercell, with a search for lower electronic states, in our DFT code, 6 runs (672 atoms): 36 to 255 s each on one H100.", "HSE06 single point of the defect in the perfect supercell, with a search for lower electronic states, in our DFT code, 3 runs (672 atoms): 88 to 133 s each on one H100.", "HSE06 single point of the host alone in the perfect supercell, with a search for lower electronic states, in our DFT code (672 atoms): 86 s on one H200.", "dielectric-dependent r²SCAN hybrid single point of the defect in the perfect supercell, with a search for lower electronic states, in our DFT code (672 atoms): 120 s on one H100.", "dielectric-dependent r²SCAN hybrid single point of the host alone in the perfect supercell, with a search for lower electronic states, in our DFT code (672 atoms): 106 s on one H200."]}